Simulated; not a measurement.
{"formula": "YRhSn", "space_group": "P-62m", "property": "Bader charges", "method": {"name": "r²SCAN, with Bader's analysis of the density", "program": "our DFT code", "known_error": "In our tests on over 100 crystals, our DFT code's and VASP's mean charges of an element differed by 0.01 e in the median, and by about 0.3 e at most, in perchlorates, where our DFT code's match a calculation with all the electrons."}, "notes": ["Sites are numbered by element in the order of the structure's list, and are given only where an element's atoms differ by 0.05 e or more.", "A Bader charge is not an oxidation state: in a salt it's usually smaller, and in an alloy it also counts how the atoms share the space.", "Our own script averages the atoms' charges, and gives any maximum of the density on a bond between two like atoms of a non-metal or metalloid to those atoms.", "Electrons between the atoms, as in an electride, count as an atom's unless the density has a maximum there.", "The values leave out spin–orbit coupling."], "values": {"mean_charges_e": {"Y": 1.67, "Rh": -1.42, "Sn": -0.25}, "charges_of_unlike_sites_e": {"Rh1": -1.2, "Rh2": -1.54}, "mean_basin_volumes_Å3": {"Y": 15.2, "Rh": 24.0, "Sn": 23.6}}, "structure": {"cell": {"a": 7.555, "c": 3.813}, "sites": [["Y", "3f", 0.4054, 0, 0], ["Rh", "1a", 0, 0, 0], ["Rh", "2d", "1/3", "2/3", 0.5], ["Sn", "3g", 0.7382, 0, 0.5]], "relaxed_in": "r²SCAN", "starting_structure": "a calculated one from the Materials Project"}, "ground_state": {"method": "r²SCAN", "program": "our DFT code", "energy_above_hull_meV_per_atom": 0, "magnetic_order": "none"}, "run_times": {"this_property": ["Our DFT code, r²SCAN single point with Bader charges (9 atoms, 637 k-points): 20 s on 4 vCPUs (AMD EPYC)."]}}